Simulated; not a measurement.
{"formula": "SrAg2Sb2", "space_group": "P4/nmm", "property": "optical response and colour of a metal", "method": {"name": "r²SCAN+rVV10", "program": "dft", "known_error": "In our tests on 21 metals, its reflectance near 633 nm missed the measured one by 4 percentage points in the median, but by 19 to 28 in copper, TiN and AuAl₂, and in an earlier test by 38 in VN."}, "notes": ["The spectrum is that of independent particles, without local fields or spin–orbit coupling. The free electrons' damping isn't calculated, but taken as 0.1 eV. The transitions between bands are smeared by 0.1 eV, and their lifetimes, which would smooth peaks and dips, are left out.", "r²SCAN+rVV10 puts the filled d bands of Ag too high, so any transitions from them begin too low, in a true metal by some tenths of an eV.", "The lowest plasmon is taken as the first energy at which ε₁ rises through zero with an ε₂ under 2, or under 5 if that zero is sharp. The strongest peak of energy loss can lie far higher."], "values": {"unscreened_plasma_energy_of_free_electrons_eV": 4.39, "least_unscreened_plasma_energy_over_polarisations_eV": 1.48, "polarisation_of_plasmon_and_onset": "across c", "lowest_plasmon_eV": 1.79, "interband_onset_eV": null, "width_of_clear_window_above_plasmon_eV": 0.0, "reflectance_percent": {"450 nm": 43, "550 nm": 37, "633 nm": 32, "650 nm": 30}, "permittivity_at_633_nm": {"ε1": 12, "ε2": 7.6}, "dip_in_reflectance": {"wavelength_nm": 660, "reflectance_percent": 30}, "interband_ε2": {"0.5 eV": 29, "0.75 eV": 17, "1 eV": 7.4, "1.25 eV": 4.9, "1.5 eV": 3.8, "2 eV": 9.0, "3 eV": 16, "5 eV": 5.9}, "colour_CIELAB": {"L*": 67, "a*": -2, "b*": -7, "C*": 7}, "sunlight_absorbed_by_an_opaque_piece_percent": 49, "daylight_through_a_10_nm_film_percent": 40, "width_of_hyperbolic_range_eV": 0.88, "absorption_of_a_small_sphere_in_water_um2_per_um3": {"400 to 700 nm": 13, "700 to 1350 nm": 11}, "mean_interband_ε2_from_800_to_2500_nm": 11}, "structure": {"origin_choice": 2, "cell": {"a": 4.647, "c": 11.916}, "sites": [["Sr", "2c", 0.25, 0.25, 0.2371], ["Ag", "2a", 0.75, 0.25, 0], ["Ag", "2c", 0.25, 0.25, 0.6399], ["Sb", "2b", 0.75, 0.25, 0.5], ["Sb", "2c", 0.25, 0.25, 0.8638]], "relaxed_in": "r²SCAN+rVV10", "starting_structure": "a calculated one from the Open Quantum Materials Database"}, "ground_state": {"method": "r²SCAN+rVV10", "program": "dft", "energy_above_hull_meV_per_atom": 31, "magnetic_order": "none"}, "notes_on_the_results": {"notes": ["A reflectance is a flat surface's at normal incidence, and the colour is that of its mirror reflection in daylight. They and ε are means over polarisations. The film is free-standing, and the sunlight is AM1.5G. The sphere is far smaller than the wavelength, and a value for a range is a mean over photon energy. The dip is the lowest clear local minimum from 390 to 750 nm, and its place is only rough.", "The crystal is so anisotropic that the film is calculated from the whole tensor of ε, and not from its mean. The film's value is the daylight that passes through flat grains which are much wider than the wavelength, averaged over all their orientations, for unpolarised light that falls face on. A single crystal 10 nm thick would pass 33 to 51%, depending on its orientation. A film whose grains are far smaller than its thickness would pass 36%, by Bruggeman's effective medium. We haven't tested either model of the grains against a measured film, and grains of a size between them can give a value outside both.", "The free electrons' plasma energy is 4.39 eV (5.3 across c and 1.5 along c). The plasmon is given for light polarised across c, where the crystal conducts best. With the transitions between bands, the lowest plasmon lies at 1.79 eV, where that polarisation's ε₁ rises through zero and ε₂, with the free electrons' part, is 3.8. With such a loss a zero counts only if its width is under a fifth of its energy, and this one's width is 0.35 eV. By axis, the lowest plasmons are: 1.79 eV across c and none under 8 eV (a zero at 0.36 eV is too damped) along c.", "Up to 8 eV, the mean ε₂ of the transitions between bands has a local peak of 16 at 3.1 eV. For light polarised across c, the ε₂ of the transitions between bands is already over 1 at 0.3 eV, the lowest energy that is looked at, so no onset is given. It is over 1 at the plasmon, so no clear window, in which it would stay under 1, opens there.", "At 633 nm, by axis, ε is 3.4 + 4.8i across c and 29 + 13i along c. Depending on the polarisation, it reflects 23% across c and 50% along c, a contrast of 27 points.", "Between 0.5 and 5 eV, a small sphere of it in water absorbs with its most prominent peak at 1.66 eV, where its cross-section for each volume is 30 μm² per μm³ and ε is −2.9 + 4.0i for the polarisation that absorbs most. By 5 eV that cross-section has risen further, to 89. The sphere's plasmon needs ε₁ near −3.5 and a small ε₂.", "From 0.72 eV to 1.60 eV the crystal is hyperbolic: ε₁ is negative for one polarisation and positive for another, and in both larger in size than ε₂. The loss matters least at 1.04 eV, where ε is −26 + 11i across c and 12 + 3.4i along c. Its lower end is set by the positive ε₁, and just beyond it ε is 7.0 + 7.3i along c. Its upper end is set by the negative ε₁, and just beyond it ε is −4.2 + 4.2i across c.", "The remaining notes are on the crystal's structure and ground state.", "The crystal's relaxation began in space group P2_1/m with 10 atoms in the primitive cell, and ended within 0.03 Å of the higher symmetry of space group P4/nmm."]}, "run_times": {"this_property": ["r²SCAN+rVV10 single point with independent-particle optics (10 atoms, 240 k-points, 120-point k-mesh for the optics, 162 bands, k·p interpolation between the k-points): 53 s on 16 vCPUs (AMD EPYC)."]}}